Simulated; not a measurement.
{"formula": "GeSi3O8", "space_group": "P3_221", "property": "point defect", "of": {"defect": "interstitial O"}, "method": {"name": "HSE06 supercell at one k-point, with the atoms held where r²SCAN left them after a search in PBEsol, and corrected for its size", "program": "VASP 6.6.1, with our DFT code for the band gap and the permittivities, and pydefect 0.10.1 for the correction", "known_error": "This sort of defect wasn't checked systematically, but donors' levels deeper than 0.1 eV were 0.3 eV from measured ones on average, and anion vacancies' 0.5 eV."}, "notes": ["Charges from +2 to −2 were calculated, in a supercell of 72 atoms whose images lie 9.9 Å apart. There, at one mean-value k-point, away from Γ, VASP relaxed 16 defect structures with PBEsol, and then, with r²SCAN, the best at each charge that the defect held. A relaxation stops, often at its first step in the second functional, once it is predicted to gain under 4 meV more in the first or 8 meV in the second, and that gain is counted. One that runs out of steps may have up to 50 meV left. The size correction (after Kumagai and Oba) uses a static permittivity of 4.7 to 5.0 by axis.", "Each charge's spin was chosen in PBEsol, at a k-point that splits degenerate levels, so a higher one may be the true one. Only its likeliest places were calculated, so a lower one may have been missed. Only the nearest neighbours are listed, so longer bonds may be left out.", "The remaining notes are on the crystal's structure and ground state.", "The gap in r²SCAN is typically 20 to 30% too narrow, by our tests."], "caution": "Some of these results are doubtful; see the notes after them.", "structure": {"cell": {"a": 9.877, "c": 5.465}, "sites": [["Ge", "3a", 0.2359, 0, "2/3"], ["Si", "3a", 0.7296, 0, "2/3"], ["Si", "6c", 0.232, 0.5026, 0.6811], ["O", "6c", 0.0582, 0.8527, 0.5585], ["O", "6c", 0.0658, 0.3701, 0.5717], ["O", "6c", 0.1408, 0.7072, 0.2306], ["O", "6c", 0.2095, 0.6407, 0.7957]], "relaxed_in": "r²SCAN", "starting_structure": "an ordered model of a disordered alloy, made by putting other elements into a structure from the Materials Project or the Crystallography Open Database and relaxing it with the learned potential PET-OMat"}, "values": {"host_band_gap_eV": 6.97, "stable_charges": [1, 0, -1, -2], "transition_levels": [{"charges": "+1/0", "above_valence_band_eV": 1.34, "below_conduction_band_eV": 5.63}, {"charges": "0/-1", "above_valence_band_eV": 3.83, "below_conduction_band_eV": 3.14}, {"charges": "-1/-2", "above_valence_band_eV": 4.59, "below_conduction_band_eV": 2.38}]}, "ground_state": {"method": "r²SCAN", "program": "our DFT code", "energy_above_hull_meV_per_atom": 22, "magnetic_order": "none"}, "notes_on_the_results": {"notes": ["VASP then ran HSE06 on four of the defect's structures and on the perfect cell, with the atoms held. Those are the states that were stable in r²SCAN or might become so, and the hybrid hasn't tested any other charge. The valence-band top is the perfect cell's highest level, moved by r²SCAN's step from its k-point to the true top, and the gap of 7.0 eV is HSE06's by our DFT code.", "As the Fermi level rises through the gap, the defect's charge goes from +1 to 0, then −1, then −2. (+1/0) lies 1.34 eV above the valence-band top and 5.63 eV below the conduction-band bottom. (0/−1) lies 3.83 eV above the valence-band top and 3.14 eV below the conduction-band bottom. (−1/−2) lies 4.59 eV above the valence-band top and 2.38 eV below the conduction-band bottom.", "Counting from the valence-band top, the study from r²SCAN's energies, in the same gap, has (+1/0) at 1.39 eV; (0/−1) at 3.65 eV; (−1/−2) at 4.63 eV.", "At a charge of −2, it has 1 Si at 1.74 Å and 1 Ge at 1.82 Å, and 2 O atoms have moved 0.9 to 1.1 Å away from it. At a charge of −1, with one unpaired electron and 92% of the atoms' spin on two O, it has 1 Si at 1.82 Å, 1 Ge at 1.84 Å and 1 O at 2.04 Å, and one O atom has moved 1.1 Å away from it. At a charge of 0, it has 1 O at 1.50 Å and 1 Ge at 1.79 Å. At a charge of +1, with one unpaired electron and 94% of the atoms' spin on two O, it has 1 O at 1.34 Å.", "At a charge of +1, HSE06 leaves a force of 1.5 eV/Å, net of any in the perfect cell, on an atom, so that state might gain up to some tenths of an eV by relaxing.", "HSE06 often makes so wide a gap too narrow, by a few tenths of an eV or, in the widest, by over 2 eV, so levels may lie further from one edge or both than is given, and one just inside the true gap may be missed."]}, "run_times": {"this_property": ["Our DFT code, r²SCAN single point (36 atoms, 36 k-points): 25 s on 4 vCPUs (AMD EPYC).", "Our DFT code, HSE06 single point with band energies (36 atoms, 16 k-points, bands at 1 k-point): 73 s on 16 vCPUs (AMD EPYC).", "Our DFT code, r²SCAN single point with band energies (36 atoms, 45 k-points, bands at 4 k-points): 38 s on 4 vCPUs (AMD EPYC).", "Our DFT code, r²SCAN DFPT Γ-point phonons, permittivity and Born charges with their ground state (36 atoms, 36 k-points, 36-point k-mesh for the density and further k-points of its own for the field's response): 1.9 min on 16 vCPUs (AMD EPYC).", "pydefect, finite-size charge corrections, 18 runs: 2 to 3 s each on 4 vCPUs (AMD EPYC), summing to 51 s.", "Its runs, timed or not, include those on the perfect crystal, and the semilocal search for the defect's structures."]}}